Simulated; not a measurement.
{"step": "CH3NHCH2* → CH3NHCH* + H*", "face": "MnP-type RhSi(011)", "about": "Part of a network of reactions for the thermal atomic layer deposition of RhSi on itself. The slab was cut from the crystal at rev-vdW-DF2's lattice (a = 5.570, b = 3.107, c = 6.393 Å), and is 7.0 Å thick, with its lowest 50% of atoms held and Si outermost. In rev-vdW-DF2 it had the lowest surface energy of 38 endings of 9 low-index faces that aren't polar, each in its smallest cell, at chemical potentials midway between those of the film's equilibria with its two neighbouring solids. In rev-vdW-DF2's tests of this slab with Cl, CO and an adatom, a finer k-mesh than the energies' moved an energy of adsorption by up to 0.02 eV (1.2%), and more held layers by 0.05 eV (3.8%), where the percentages are of those energies' mean size. The film is taken to be this form of the crystal, though it may grow in another, or be amorphous.", "method": "Plane-wave PAW DFT in our DFT code. rev-vdW-DF2 made the structures and vibrations, from starts that learned potentials proposed, and r²SCAN+rVV10, optB88-vdW and RPBE are single points on those structures. optB88-vdW is close kin to rev-vdW-DF2, so their agreement shows little, and RPBE has no dispersion, so it binds large fragments too weakly. A star marks what is adsorbed. Each fragment is alone in its cell on a clean face, where a film that grows is crowded and rough. Energies are electronic, with no zero-point energy unless they say so. The slab is Rh48Si48, with its lowest 48 atoms held, in a cell of 1.58 nm² by 25 Å, with a dipole correction. Its k-mesh is 2×2 shifted for structures and 2×2 shifted for energies, which are extrapolated from a Gaussian smearing of 0.2 eV. Each energy had a search for lower electronic states. rev-vdW-DF2's also tested for a magnet, and the other methods have spin only where it found one. Wavenumbers are with the slab held still, so by the reduced mass the stretch of a bond to one of its atoms is too low, by up to about half where that atom is much the lighter. Reactants and products are each at their lowest found, and apart, from runs that aren't among those timed here. Atoms count as bonded within 1.22 times the sum of their covalent radii plus 0.1 Å, and hollows of different stacking aren't told apart.", "search": "The learned potential PET-MAD began 18 scans and 40 guesses with the bonds half made, and refined the lowest, which it also tried at 24 other places. Another learned potential climbed from 32 copies of the lowest tops. DFT tried 3 of the lowest paths, and a lower one may exist. Moves between sites and conformers are taken to be faster than the step. One calculator jumped between all these structures, which is the likely cause of any warning on its trajectory's energy.", "known_errors": ["Against 15 barriers of small molecules on Ru, Rh, Ir and NiAl, derived from measurements (three are those of functionals that match molecular beams, one of them RPBE), the mean absolute error was 0.41 eV (46% of the mean size) in rev-vdW-DF2, 0.50 (55%) in r²SCAN+rVV10, 0.35 (39%) in optB88-vdW and 0.16 (18%) in RPBE. On average rev-vdW-DF2 put the 7 from the gas 0.56 eV (77%) too low, the 5 splittings on the surface 0.29 eV (31%) too low and the 3 recombinations 0.28 eV (22%) too high. In rev-vdW-DF2, 29 differences between them of over 0.2 eV (0.87 on average) were 58% off, and 86% had the right sign. So rev-vdW-DF2 missed our pass mark (0.2 eV and 25%, with differences under 50% off and 85% right in sign). RPBE met it. Trends between faces are barely tested. No measured case had a halogen, a precursor or a large ligand, or was on Mo or a silicide.", "A random 162 steps were searched again on PET-MAD alone, about three times as hard and from another seed. In rev-vdW-DF2 its top was over 0.1 eV lower (about 14% of a typical barrier) in 24, and that much higher in 11. Only 10 of the lower ones were converged saddles that lead to the products, and those were at most 0.5 eV lower.", "As a test of the program alone, VASP made r²SCAN+rVV10 single points on the same structures for 1099 steps of smaller fragments without spin. Its barriers differed from our DFT code's by a mean 0.004 eV (0.6% of their mean size), and by at most 0.03."], "outcome": "The top is a saddle that was converged on DFT's forces, with a negative curvature along its mode. DFT relaxations from its two sides gave the structures before and after it. Those could stop at 0.05 eV/Å, so either may be a shelf and no true minimum.", "top_above_the_reactants_eV": {"rev-vdW-DF2": 0.75, "r²SCAN+rVV10": 0.82, "optB88-vdW": 0.77, "RPBE": 0.67, "range": "0.15 eV, 20% of their mean size (0.07 eV without RPBE)"}, "reaction_energy_eV": {"rev-vdW-DF2": 0.34, "r²SCAN+rVV10": 0.36, "optB88-vdW": 0.29, "RPBE": 0.19, "range": "0.17 eV, 58% of their mean size (0.07 eV without RPBE)", "signs": "agree"}, "rates": {"about": "By transition-state theory, at kT/h over the highest in free energy of the top and the two sides, with no tunnelling, diffusion or count of equivalent paths. Where two fragments meet, a constant is per site, and is to be multiplied by both coverages. The adsorbate's atoms vibrate harmonically on a rigid slab, with imaginary modes and those under 50 cm⁻¹ raised to that, which understates the entropy of what is loosely bound.", "°C": [200, 300, 400], "forward": {"rev-vdW-DF2_zero_point_change_to_the_top_eV": -0.19, "rev-vdW-DF2_prefactor_over_the_top_at_300_°C_per_s": "3.3e+13", "log10_rate_constant_per_s": {"rev-vdW-DF2": [7.5, 8.6, 9.4], "r²SCAN+rVV10": [6.7, 8.0, 8.9], "optB88-vdW": [7.2, 8.4, 9.3], "RPBE": [8.3, 9.3, 10.0], "range": [1.6, 1.3, 1.1], "range_without_RPBE": [0.8, 0.6, 0.5]}}, "backward": {"rev-vdW-DF2_zero_point_change_to_the_top_eV": -0.06, "rev-vdW-DF2_prefactor_over_the_top_at_300_°C_per_s": "5.4e+12", "log10_rate_constant_per_s": {"rev-vdW-DF2": [9.0, 9.7, 10.2], "r²SCAN+rVV10": [8.5, 9.3, 9.8], "optB88-vdW": [8.3, 9.1, 9.7], "RPBE": [8.2, 9.1, 9.6], "range": [0.8, 0.6, 0.6], "range_without_RPBE": [0.7, 0.6, 0.5]}}}, "in_rev-vdW-DF2": {"apart": {"CH3NHCH2*": "C to 1 Si; N to 1 Rh", "CH3NHCH*": "C to 1 Si", "H*": "H to 1 Si"}, "along_the_path": {"before": {"eV_against_the_top_on_the_structures_mesh": -0.64, "parting_C1–H2_Å": 1.1, "bonded": "C to 1 Si; N to 1 Si"}, "top": {"eV_against_the_top_on_the_structures_mesh": 0.0, "parting_C1–H2_Å": 1.51, "bonded": "C to 1 Si; H to 1 Rh"}, "after": {"eV_against_the_top_on_the_structures_mesh": -0.29, "parting_C1–H2_Å": 2.67, "bonded": "C to 1 Si; H to 2 Rh"}}, "at_the_top": {"bonds_to_the_slab_Å": {"C1–Si(s)": [1.9], "H2–Rh(s)": [1.74]}, "own_bonds_Å": {"C1–H3": 1.1, "C1–N4": 1.35, "N4–H5": 1.03, "N4–C6": 1.45, "C6–H7": 1.11, "C6–H8": 1.1, "C6–H9": 1.1}, "bader_charge_e": -0.4, "bader_charges_e": {"C1": -0.12, "H2": -0.06, "H3": 0.06, "N4": -1.08, "H5": 0.38, "C6": 0.34, "H7": 0.02, "H8": 0.03, "H9": 0.03}, "work_function_eV": {"clean": 4.84, "with_it": 4.29}, "d_band_centre_of_the_bonded_atoms_when_clean_eV": -2.06, "largest_move_of_a_slab_atom_Å": 0.22, "wavenumbers_cm-1": "504i 61 67 152 174 234 272 331 652 683 717 951 978 1091 1105 1247 1271 1391 1403 1429 1438 1506 2877 2993 2997 3043 3256", "structure_Å": "C1 0.00 0.00 1.77; H2 1.04 0.63 0.87; H3 -0.01 0.88 2.44; N4 0.49 -1.13 2.32; H5 0.43 -1.96 1.72; C6 1.62 -1.10 3.24; H7 2.56 -0.89 2.70; H8 1.46 -0.32 3.99; H9 1.71 -2.07 3.74; Si(s) -1.07 0.00 0.20; Rh(s) 0.93 1.18 -0.77"}}, "run_times": ["a search for a fragment's poses with the learned potential PET-MAD (105 atoms): 795 s on 16 vCPUs (Intel Xeon).", "a search for a step's saddles with the learned potential PET-MAD (105 atoms): 1,477 s on 16 vCPUs (AMD EPYC).", "rev-vdW-DF2 search for a saddle and its ends in our DFT code, with the learned potential PET-MAD choosing the steps (105 atoms): 1,768 s on 16 vCPUs (AMD EPYC).", "rev-vdW-DF2 relaxation of a slab in our DFT code (96 atoms): 34 s on 16 vCPUs (AMD EPYC).", "rev-vdW-DF2 single point on a slab in our DFT code, with a search for lower electronic states, 3 runs (96 to 105 atoms): 30 to 412 s each on 16 vCPUs (AMD EPYC, Intel Xeon).", "r²SCAN+rVV10 single point on a slab in our DFT code, with a search for lower electronic states, 2 runs (96 to 105 atoms): 138 to 152 s each on 16 vCPUs (AMD EPYC).", "optB88-vdW single point on a slab in our DFT code, with a search for lower electronic states, 2 runs (96 to 105 atoms): 26 to 36 s each on 16 vCPUs (AMD EPYC).", "RPBE single point on a slab in our DFT code, with a search for lower electronic states, 2 runs (96 to 105 atoms): 19 to 38 s each on 16 vCPUs (AMD EPYC).", "searches for saddles and their ends with a learned potential, and not DFT (105 atoms): 9 s on one shared H100.", "rev-vdW-DF2 force constants of an adsorbate by finite differences in our DFT code, 2 runs (105 atoms): 558 to 747 s each on 16 vCPUs (AMD EPYC, Intel Xeon)."]}